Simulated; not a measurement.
{"title": "CF₄ breaking the Si–O back bond of (*O)₂SiF₂, on α-quartz SiO₂(0001) with 9.7 F per nm²", "sort": "cleavage of a back bond", "process": "chemical etching, by neutral molecules or atoms in a vacuum, with no ions, light or solvent", "equation": "(*O)₂SiF₂ + CF₄(g) → (*O)SiF₃ + *OCF₃", "notation": "A star marks an atom that is bound to the rest of the solid, a dot a dangling bond, and (g) one molecule or atom in the gas.", "surface": "α-quartz SiO₂(0001) with 9.7 F per nm².", "molecules": ["CF₄, carbon tetrafluoride"], "series": [{"series": "A molecule breaks one of a surface atom's bonds (the proton's relay: none; the surface: α-quartz SiO₂(0001) with 9.7 F per nm²; the site: 1; the bond: to *O (a back bond); the atom's end groups: F₂; the atom's bonds to the solid: 2)", "what_changes": "the etchant", "here": "CF₄"}, {"series": "A molecule breaks one of a surface atom's bonds (the etchant: CF₄; the proton's relay: none; the atom's end groups: F₂; the atom's bonds to the solid: 2; the kind of bond: one to the solid)", "what_changes": "the surface and its site", "here": "α-quartz SiO₂(0001) with 9.7 F per nm²; site 1; (*O)₂SiF₂; bond to *O (a back bond)"}, {"series": "A molecule breaks one of a surface atom's bonds (the etchant: CF₄; the proton's relay: none; the surface: α-quartz SiO₂(0001) with 9.7 F per nm²; the site: 1; the atom's end groups at first: F₂; the kind of bond: one to the solid; the earlier steps' gas: HF)", "what_changes": "the number of earlier steps on that atom", "here": "0, (*O)₂SiF₂, bond to *O (a back bond)"}], "method": {"slab": "The slab was cut from the bulk crystal, with five planes of Si. Its lowest layers are held at the bulk's places, and their cut bonds are capped with OH. Its top was annealed with the learned potential PET-MAD-S 1.6, and r²SCAN+rVV10 then chose among several forms. For this record DFT relaxed all but the 56 held atoms of the slab's 133 (Si₃₅H₁₄O₇₀F₁₄), in a periodic cell of 12.88 by 12.88 Å at 120° (1.44 nm²) that is 25 Å high. The cell's sides and the held atoms' places were set beforehand, with our DFT code, another plane-wave PAW code.", "dft": "Plane-wave PAW DFT in VASP 6.6.1, with a cutoff of 500 eV, the Γ point alone, Gaussian smearing of 0.01 eV and a dipole correction. Each gas is one molecule in a box, at the same cutoff. The PAW datasets are VASP's C_GW_new, F_GW_new, H_GW, O_GW_new and Si, whose projectors are applied in real space on slabs. Structures were converged on r²SCAN+rVV10's own forces, to 0.03 eV/Å unless a doubt says otherwise, by our optimiser, in which a learned potential only chooses the next point. Each energy is then a single point from a fresh start, with its total moment held at a whole number. Where a closed shell on a slab had orbitals that polarise easily, or a narrow gap, a start with opposed moments was tried too, and a triplet if that won, if the gap was narrow or, in r²SCAN+rVV10, if one atom had filled and empty levels close together. A molecule with a small gap was tried at other total moments. Other methods began from r²SCAN+rVV10's moments, and on a slab kept an open shell's total. The lowest state is given, and that search can miss a lower one. The values in HSE06-D3(BJ), rev-vdW-DF2 and RPBE are such single points on r²SCAN+rVV10's structures, and not those methods' own minima or saddles. RPBE has no dispersion term, so can put a state that dispersion binds, as it does a large adsorbed molecule, far too high. Short launches in RPBE start each run, seed its spins, and print the charges of r²SCAN+rVV10's orbitals, which they then hold still. Their energies and forces, of which VASP can warn, aren't used. HSE06's exact exchange is on VASP's coarser grid (PRECFOCK = Fast), which by an estimate puts about 1% of such cases off by 0.02 to 0.05 eV, or over 10% of a small value.", "search": "Paths were searched with the potential PET-MAD (PET-MAD-S 1.6, learned from r²SCAN without spin), with D3(BJ) added. From 2 choices of reacting atoms it relaxed 96 poses with the bonds half made, tried to climb from 2 of them to saddles, and drove the bonds from 10 other starts, and found 8 paths, repeats included. 2 of the lowest paths were then tried in DFT. The record gives one that runs downhill from the gas if there is one, and otherwise the lowest, preferring those without side reactions. Each saddle has a negative curvature in DFT, and was followed down on both sides. A lower path, or another reaction altogether, may exist. Any barrier between the gas and the path's start wasn't searched for in DFT. Beside those counts, a second search from 22 new starts, with another learned potential, offered DFT no further path. The lowest product was also sought by a second search, from new starts.", "clusters": "A value “on a cluster” is the slab's in HSE06-D3(BJ), plus the named method's less HSE06-D3(BJ)'s on CH4F6O2Si2, which is cut from each structure around the reacting atoms, with H on its 4 cut bonds. A gas is its own cluster. Those runs are PySCF's, all-electron and scalar-relativistic (X2C), with density fitting and no counterpoise correction. The functionals are in x2c-TZVPPall with added diffuse functions, and the VV10 and rVV10 terms are evaluated on densities that were converged without them. CCSD(T) is on restricted Hartree–Fock orbitals in x2c-TZVPPall, with a frozen core, and without the empty natural orbitals that MP2 and HSE06 hardly fill. MP2 adds those orbitals and the step to x2c-QZVPPall with diffuse functions, without extrapolating. Whatever the cluster leaves out, such as most of a molecule's binding by dispersion, stays the hybrid's. As a test of the cut, the change from r²SCAN+rVV10 to HSE06-D3(BJ) in the barrier differs by 0.09 eV between cluster and slab, or 2% of that value. In six steps of deposition, ωB97M-V's values on a cluster lay a mean 0.07 eV (6%) from its values on the whole slab in our DFT code, mostly binding more, and 0.19 eV (25%) for one adsorption.", "zero_point_terms": "They are harmonic, from the vibrations of 11 atoms at and around the reacting bonds, with all the others held. DFT's are from central differences of 0.03 Å, which soften the turning of an X–H, so that a free H₂'s or HF's reads up to about 200i cm⁻¹. "}, "known_errors": ["Where 17 saddles from the same search were set against experiments, mostly for small molecules on silicon and metals, r²SCAN+rVV10's energy from the gas was off by 0.38 eV on average (70% of their mean size), and too low in 16. Against seven measured activation energies of eliminations from silanes, halodisilanes and germanes in the gas, r²SCAN+rVV10 with zero-point terms was off by 0.18 eV on average (8%), and missed our mark on the changes between like reactions (0.28 eV off, or about 100% of their mean size). On those molecules ωB97M-V (7%) and CCSD(T) (5%) met our marks. The highest step of one atom's removal didn't predict the measured activation energies of eight whole etches of Si and SiO₂, and missed our mark. Three of those, all by halogens or their atoms, had a stage for which no path to a stable product was found, and the other five were off by 0.8 eV on average (about 80%). These checks, and any counts of repeated searches, are from calculations in our DFT code, another code. The quickest 26 of 28 steps that were searched afresh in both codes had the same sort of outcome, though in one a search found only a part of the path. Their r²SCAN+rVV10 barriers and other energies differed by a mean 0.018 eV (under 2%), and by at most 0.05 eV but for two reaction energies (0.13 and 0.28 eV), whose searches probably found different products. The other 2 weren't compared.", "In a random 44 steps with a whole barrier, a harder search from another seed moved that by a mean 0.04 eV (3%), and lowered no highest saddle by over 0.05 eV, but in two it found only a barrier 0.3 or 0.5 eV (5 or 48%) higher. Of eight with a partial or stray path, it lowered one by 1.05 eV (75% of those barriers' mean). Of 11 with no barrier, it gave a saddle in one. ", "Energies are electronic ones, extrapolated to no smearing, with no zero-point, thermal or entropy terms and no spin–orbit coupling. They hold for this slab and coverage, and the slab's size wasn't varied for this case."], "reacting_bonds": {"mechanism_searched": "The reacting Si atom gains F, and the O atom from which it parts gains CF₃.", "site_and_mechanism": "directly", "bonds_to_form": ["Si85–F135", "O78–C134"], "bonds_to_break": ["F135–C134", "Si85–O78"]}, "outcome": "One saddle was found on the path.", "values": [{"quantity": "barrier", "definition": "The energy of the saddle less that of the adsorbed complex. The path itself starts 0.03 eV above the latter, and no barrier between those two was calculated.", "eV": {"r²SCAN+rVV10": 3.77, "CCSD(T) on a cluster": 4.25, "HSE06-D3(BJ)": 4.19, "rev-vdW-DF2": 3.74, "RPBE": 4.49, "ωB97M-V on a cluster": 4.09}, "agreement": "The slab's 3 methods with dispersion span 0.45 eV, or 12% of r²SCAN+rVV10's value.", "zero_point_term_to_add_eV": {"r²SCAN+rVV10": 0.0}}, {"quantity": "saddle's energy from the gas", "definition": "The energy of the saddle less that of the reactants apart. It's negative where the saddle lies below the gas's level.", "eV": {"r²SCAN+rVV10": 3.55, "CCSD(T) on a cluster": 4.12, "HSE06-D3(BJ)": 4.07, "rev-vdW-DF2": 3.6, "RPBE": 4.63, "ωB97M-V on a cluster": 3.95}, "agreement": "The slab's 3 methods with dispersion agree on the sign, and span 0.52 eV, or 15% of r²SCAN+rVV10's value. RPBE, without dispersion, has the same sign as r²SCAN+rVV10.", "zero_point_term_to_add_eV": {"r²SCAN+rVV10": 0.01}}, {"quantity": "reverse barrier", "definition": "The energy of the saddle less that of the path's end.", "eV": {"r²SCAN+rVV10": 2.2, "CCSD(T) on a cluster": 2.47, "HSE06-D3(BJ)": 2.33, "rev-vdW-DF2": 1.96, "RPBE": 1.82, "ωB97M-V on a cluster": 2.31}, "agreement": "The slab's 3 methods with dispersion span 0.37 eV, or 17% of r²SCAN+rVV10's value.", "zero_point_term_to_add_eV": {"r²SCAN+rVV10": -0.03}}, {"quantity": "largest rise", "definition": "Each method's own largest rise from one state to a later one, between the reactants and the products, among the states that it calculated. In r²SCAN+rVV10 it's from the adsorbed complex to the saddle.", "eV": {"r²SCAN+rVV10": 3.77, "CCSD(T) on a cluster": 4.25, "HSE06-D3(BJ)": 4.19, "rev-vdW-DF2": 3.74, "RPBE": 4.63, "ωB97M-V on a cluster": 4.09}, "agreement": "The slab's 3 methods with dispersion span 0.45 eV, or 12% of r²SCAN+rVV10's value.", "zero_point_term_to_add_eV": {"r²SCAN+rVV10": 0.0}}, {"quantity": "adsorption energy", "definition": "The energy of the adsorbed complex less that of the reactants apart. It's negative where the gas binds, before it reacts. Only places near the reacting sites were searched.", "eV": {"r²SCAN+rVV10": -0.22, "CCSD(T) on a cluster": -0.13, "HSE06-D3(BJ)": -0.12, "rev-vdW-DF2": -0.15, "RPBE": 0.14, "ωB97M-V on a cluster": -0.14}, "agreement": "The slab's 3 methods with dispersion agree on the sign, and span 0.10 eV, or 45% of r²SCAN+rVV10's value. RPBE, without dispersion, has the opposite sign to r²SCAN+rVV10.", "zero_point_term_to_add_eV": {"r²SCAN+rVV10": 0.01}}, {"quantity": "reaction energy", "definition": "The energy of the path's end less that of the reactants apart. It's negative where the step releases energy. The product is the minimum in which this path ends, and may not be the lowest.", "eV": {"r²SCAN+rVV10": 1.34, "CCSD(T) on a cluster": 1.65, "HSE06-D3(BJ)": 1.74, "rev-vdW-DF2": 1.64, "RPBE": 2.81, "ωB97M-V on a cluster": 1.64}, "agreement": "The slab's 3 methods with dispersion agree on the sign, and span 0.40 eV, or 30% of r²SCAN+rVV10's value. RPBE, without dispersion, has the same sign as r²SCAN+rVV10.", "zero_point_term_to_add_eV": {"r²SCAN+rVV10": 0.04}}, {"quantity": "reaction energy to the lowest product found", "definition": "The same equation's energy, to the lowest product of a separate search over sites and conformers, which a learned potential proposed and DFT relaxed. No path to that product was calculated. This case's series take this value. Its route or site: directly. In it O78 is bonded to C134 and Si66; Si85 is bonded to F120, F133, F135 and O77; C134 is bonded to F138, O78, F136 and F137; F135 is bonded to Si85.", "eV": {"r²SCAN+rVV10": 0.92, "HSE06-D3(BJ)": 1.35, "rev-vdW-DF2": 1.21, "RPBE": 2.34}, "agreement": "The slab's 3 methods with dispersion agree on the sign, and span 0.43 eV, or 47% of r²SCAN+rVV10's value. RPBE, without dispersion, has the same sign as r²SCAN+rVV10."}], "rate_constants": {"about": "log₁₀ of rates in s⁻¹ over one saddle at one site, by harmonic transition-state theory. Each takes its method's energies, and r²SCAN+rVV10's quantum vibrations of the atoms that the zero-point terms cover, with those under 50 cm⁻¹ raised to that. The spread is that of the methods with dispersion. It isn't the whole error, since tunnelling, other paths, anharmonic motion and the other atoms' entropy are left out. None is given where a barrier is too low for the theory, or from a molecule that the method binds by under 3kT. They haven't been checked against measurements, and aren't rates of growth or etching.", "tables": [{"of": "From the gas over the saddle. It's for a free site and an ideal gas at 1 Torr, and holds while adsorbed molecules mostly desorb again. None is given where they would mostly fill the site.", "rates": [{"celsius": 25, "log10_per_second": {"r²SCAN+rVV10": -59.8, "CCSD(T) on a cluster": -69.5, "HSE06-D3(BJ)": -68.6, "rev-vdW-DF2": -60.7, "RPBE": -78.1, "ωB97M-V on a cluster": -66.6}, "spread_in_decades": 9.7}, {"celsius": 250, "log10_per_second": {"r²SCAN+rVV10": -33.7, "CCSD(T) on a cluster": -39.2, "HSE06-D3(BJ)": -38.7, "rev-vdW-DF2": -34.2, "RPBE": -44.1, "ωB97M-V on a cluster": -37.6}, "spread_in_decades": 5.5}, {"celsius": 600, "log10_per_second": {"r²SCAN+rVV10": -19.6, "CCSD(T) on a cluster": -22.9, "HSE06-D3(BJ)": -22.6, "rev-vdW-DF2": -19.9, "RPBE": -25.8, "ωB97M-V on a cluster": -21.9}, "spread_in_decades": 3.3}]}, {"of": "From the adsorbed complex over the saddle. The molecule can desorb instead, so this doesn't rank gases by how readily they react.", "rates": [{"celsius": 25, "log10_per_second": {"r²SCAN+rVV10": -53.0, "CCSD(T) on a cluster": -61.1, "HSE06-D3(BJ)": -60.1, "rev-vdW-DF2": -52.6, "RPBE": null, "ωB97M-V on a cluster": -58.4}, "spread_in_decades": 8.5}, {"celsius": 250, "log10_per_second": {"r²SCAN+rVV10": -25.7, "CCSD(T) on a cluster": null, "HSE06-D3(BJ)": null, "rev-vdW-DF2": null, "RPBE": null, "ωB97M-V on a cluster": null}}]}, {"of": "Backwards from the path's end over the saddle.", "rates": [{"celsius": 25, "log10_per_second": {"r²SCAN+rVV10": -24.2, "CCSD(T) on a cluster": -28.7, "HSE06-D3(BJ)": -26.3, "rev-vdW-DF2": -20.2, "RPBE": -17.7, "ωB97M-V on a cluster": -26.0}, "spread_in_decades": 8.5}, {"celsius": 250, "log10_per_second": {"r²SCAN+rVV10": -8.3, "CCSD(T) on a cluster": -10.9, "HSE06-D3(BJ)": -9.5, "rev-vdW-DF2": -6.0, "RPBE": -4.6, "ωB97M-V on a cluster": -9.3}, "spread_in_decades": 4.9}, {"celsius": 600, "log10_per_second": {"r²SCAN+rVV10": 0.2, "CCSD(T) on a cluster": -1.3, "HSE06-D3(BJ)": -0.5, "rev-vdW-DF2": 1.6, "RPBE": 2.4, "ωB97M-V on a cluster": -0.4}, "spread_in_decades": 2.9}]}]}, "states": {"about": "All of these are r²SCAN+rVV10's, unless a key names another method. An atom's number is its place in the cell, and a bonded neighbour is any atom within about 1.3 times the sum of the covalent radii, which at a saddle can be a mere contact. Energies count from the surface before the step, with any arriving gas far away. An imaginary wavenumber is from DFT's curvature along a direction that the optimiser's model gave, so its size is roughly a lower limit. Stiff vibrations are the harmonic ones above 1300 cm⁻¹, of the atoms around the reacting bonds alone. A slab's gap and edges are those of the whole thin slab at its k-points, surface states and underside included, so they aren't the material's own. Where a molecule has no bound empty level, its LUMO is a state of its box. The dipole is the whole cell's, and is positive where its positive end is on top. Bader's charges are from VASP's smooth valence density, in basins that critic2 found, and in tests lay up to 0.23 e from those of our DFT code (about 6% of Si's, and 10% of H's). ", "in_order": [{"state": "the surface before the step", "is": "a minimum", "lengths_Å": {"Si85–O78": 1.6}, "bonded_neighbours_Å": {"O78": "Si85 1.60, Si66 1.61", "Si85": "F120 1.56, F133 1.57, O78 1.60, O77 1.61"}, "bader_charges_e": {"O78": -1.62, "Si85": 3.27}, "gap_eV": {"r²SCAN+rVV10": 6.57, "HSE06-D3(BJ)": 7.75}, "band_edges_from_the_vacuum_eV": {"r²SCAN+rVV10": {"highest_filled": -9.36, "lowest_empty": -2.79}, "HSE06-D3(BJ)": {"highest_filled": -10.33, "lowest_empty": -2.58}}, "dipole_e_Å": -0.83, "angles_deg": {"Si85–O78–Si66": 142}}, {"state": "the arriving gas", "is": "a molecule of CF₄", "lengths_Å": {"F135–C134": 1.32}, "bonded_neighbours_Å": {"C134": "F137 1.32, F138 1.32, F135 1.32, F136 1.32", "F135": "C134 1.32"}, "bader_charges_e": {"C134": 2.64, "F135": -0.66}, "homo_lumo_gap_eV": {"r²SCAN+rVV10": 10.78, "HSE06-D3(BJ)": 11.86}}, {"state": "the adsorbed complex", "is": "a minimum off the path, the lowest that was found with the gas whole, which may lie at another site", "energy_eV": -0.22, "lengths_Å": {"F135–C134": 1.32, "F138–Si89": 3.27, "F135–F131": 2.87}, "bonded_neighbours_Å": {"Si89": "F124 1.57, F130 1.57, O82 1.60, O74 1.61", "F131": "Si90 1.57", "C134": "F135 1.32, F136 1.32, F137 1.32, F138 1.33", "F135": "C134 1.32", "F138": "C134 1.33"}, "bader_charges_e": {"Si89": 3.28, "F131": -0.84, "C134": 2.63, "F135": -0.66, "F138": -0.66, "sum over the atoms from the gas": 0.0}, "gap_eV": {"r²SCAN+rVV10": 6.57, "HSE06-D3(BJ)": 7.75}, "dipole_e_Å": -0.8}, {"state": "the path's start", "is": "a minimum", "energy_eV": -0.19, "lengths_Å": {"Si85–F135": 3.18, "O78–C134": 3.88, "F135–C134": 1.33, "Si85–O78": 1.6}}, {"state": "the saddle", "is": "a saddle", "energy_eV": 3.55, "lengths_Å": {"Si85–F135": 1.67, "O78–C134": 2.37, "F135–C134": 2.49, "Si85–O78": 1.75}, "angles_deg": {"C134–F135–Si85": 95, "O78–Si85–F135": 85, "F135–C134–O78": 57, "Si85–O78–C134": 97}, "stiff_vibrations_per_cm": [1563, 1598], "bonded_neighbours_Å": {"O78": "Si66 1.65, Si85 1.75", "Si85": "F120 1.60, F133 1.63, F135 1.67, O77 1.71, O78 1.75", "C134": "F137 1.25, F136 1.25, F138 1.25", "F135": "Si85 1.67"}, "bader_charges_e": {"O78": -1.53, "Si85": 3.29, "C134": 2.61, "F135": -0.84, "sum over the atoms from the gas": -0.05}, "gap_eV": {"r²SCAN+rVV10": 2.51, "HSE06-D3(BJ)": 3.83}, "dipole_e_Å": -0.05}, {"state": "the path's end", "is": "a minimum", "energy_eV": 1.34, "lengths_Å": {"Si85–F135": 1.56, "O78–C134": 1.35, "F135–C134": 2.7, "Si85–O78": 3.22}, "bonded_neighbours_Å": {"O78": "C134 1.35, Si66 1.64", "Si85": "F120 1.56, F135 1.56, F133 1.58, O77 1.62", "C134": "F137 1.33, F138 1.34, F136 1.35, O78 1.35", "F135": "Si85 1.56"}, "bader_charges_e": {"O78": -1.4, "Si85": 3.28, "C134": 2.55, "F135": -0.83, "sum over the atoms from the gas": -0.26}, "gap_eV": {"r²SCAN+rVV10": 6.56, "HSE06-D3(BJ)": 7.73}, "dipole_e_Å": -0.88}]}, "structures": {"about": "Positions in Å of the reacting groups and the atoms that hold them, with the vacuum along +z. The minima and saddles are r²SCAN+rVV10's. The slab is periodic in its plane, so two bonded atoms may be printed a cell apart.", "the path's start": "Si66 -2.34 12.12 12.51; O77 -5.03 10.07 13.05; O78 -2.73 11.11 13.71; Si85 -3.94 10.21 14.24; F120 -4.64 10.83 15.50; F133 -3.39 8.80 14.64; C134 -2.10 11.41 17.53; F135 -2.16 10.26 16.87; F136 -2.79 11.31 18.65; F137 -0.83 11.68 17.81; F138 -2.60 12.37 16.77", "the saddle": "Si66 -2.37 12.03 12.69; O77 -4.86 10.09 13.00; O78 -2.88 11.18 14.01; Si85 -3.90 9.82 14.39; F120 -5.03 10.27 15.44; F133 -3.84 8.22 14.05; C134 -2.48 11.88 16.23; F135 -2.78 9.49 15.59; F136 -3.40 11.43 16.94; F137 -1.34 11.38 16.30; F138 -2.59 13.08 15.89", "the path's end": "Si66 -2.24 12.26 12.56; O77 -4.96 9.64 13.42; O78 -2.58 11.36 13.89; Si85 -4.40 8.83 14.70; F120 -5.25 9.06 15.99; F133 -4.50 7.29 14.37; C134 -2.74 11.68 15.19; F135 -2.87 8.99 14.96; F136 -3.96 11.29 15.60; F137 -1.84 11.08 15.96; F138 -2.64 12.99 15.42"}, "notes_on_the_results": {"doubts": ["Its highest filled level lies at its back."]}, "run_times": ["search for the lowest product with the learned potential PET-MAD and D3(BJ) (138 atoms): 748 s on 16 vCPUs (AMD EPYC).", "search for the step's paths with the learned potential PET-MAD and D3(BJ) (138 atoms): 2,315 s on 16 vCPUs (Intel Xeon).", "starts for a second search with the learned potential PET-MAD and D3(BJ) (138 atoms): 526 s on 8 vCPUs (AMD EPYC).", "searches for saddles and their ends with a learned potential, and not DFT (138 atoms): 66 s on one shared H100.", "first guesses at the step's saddles with the learned potential PET-MAD and D3(BJ) (138 atoms): 572 s on 16 vCPUs (AMD EPYC).", "relaxations with a learned potential, and not DFT (138 atoms): 45 s on one shared H100.", "checks of the proposed structures with the learned potential PET-MAD and D3(BJ) (138 atoms): 24 s on 8 vCPUs (AMD EPYC).", "single points of a molecule or a capped cluster in HSE06-D3(BJ), ωB97M-V, r²SCAN+rVV10, in a triple-zeta basis, in PySCF, 2 runs (5 to 10 atoms): 41 to 79 s each on 8 vCPUs (AMD EPYC).", "CCSD(T) of a molecule or a capped cluster in a triple-zeta basis, with MP2 in a quadruple-zeta one, in PySCF, 2 runs (5 to 10 atoms): 42 to 114 s each on 8 vCPUs (AMD EPYC).", "single points of a molecule or a capped cluster in HSE06-D3(BJ), ωB97M-V, r²SCAN+rVV10, in a triple-zeta basis, in PySCF, 3 runs (15 atoms): 81 to 124 s each on 16 vCPUs (AMD EPYC).", "CCSD(T) of a molecule or a capped cluster in a triple-zeta basis, with MP2 in a quadruple-zeta one, in PySCF, 3 runs (15 atoms): 1,488 to 2,267 s each on 16 vCPUs (AMD EPYC, Intel Xeon)."]}